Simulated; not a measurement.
{"formula": "Cs2Hg3S4", "space_group": "Ibam", "property": "relaxed structure and ground state", "method": {"name": "revPBE+D3", "program": "dft", "in_general": "The crystal is relaxed with density functional theory in a plane-wave PAW code, using revPBE+D3, with spin. That is revPBE, a GGA functional, with the D3(BJ) correction for dispersion forces. DFT starts from a learned potential's guess (PET-MAD or PET-OMat) where that lies near the starting structure, and from the starting structure too where the guess goes far. A few collinear magnetic orders are tried wherever a moment survives, and the relaxation keeps the starting symmetry unless such an order lowers it. All this is at 0 K, for perfectly ordered crystals, without zero-point energy, spin–orbit coupling or a Hubbard U."}, "values": {"volume_Å3_per_atom": 29.55, "density_g_per_cm3": 6.22, "formation_energy_eV_per_atom": -0.627, "band_gap_eV": 1.92, "least_direct_gap_eV": 1.92, "magnetic_order": "none"}, "structure": {"cell": {"a": 6.332, "b": 11.594, "c": 14.49}, "sites": [["Cs", "8j", 0.2392, 0.3801, 0], ["Hg", "4a", 0, 0, 0.25], ["Hg", "8g", 0, 0.3421, 0.25], ["S", "16k", 0.2222, 0.133, 0.1419]], "relaxed_in": "revPBE+D3", "starting_structure": "a measured one from the Crystallography Open Database", "before_relaxation": {"space_group": "Ibam", "cell": {"a": 6.278, "b": 11.601, "c": 14.431}, "sites": [["Cs", "8j", 0.2418, 0.3788, 0], ["Hg", "4a", 0, 0, 0.25], ["Hg", "8g", 0, 0.3402, 0.25], ["S", "16k", 0.2205, 0.1316, 0.143]]}}, "measured": ["Measured at 293 K: a = 6.278 Å, b = 11.601 Å and c = 14.431 Å (Islam et al., Chemistry of Materials, 2014; COD 4002165). The relaxed volume is 1.2% larger. In the measured cell, the relaxed fractional coordinates put every atom within 0.03 Å of its measured place."], "notes_on_the_results": {"notes": ["Relaxed Cs₂Hg₃S₄: space group Ibam, 18 atoms in the primitive cell, 29.55 Å³ per atom, 6.22 g/cm³", "Neighbours: Cs has 8 S at 3.53 to 3.87 Å [CsS₈ cube]. Hg1 has 4 S at 2.61 Å [HgS₄ tetrahedron, angles 106 to 115°]. Hg2 has 4 S (2 at 2.37 and 2 at 3.21 Å, the nearest two 166° apart) [HgS₄, with angles of 82, 95 and 166°]. S has 3 Hg (1 at 2.37, 1 at 2.61 and 1 at 3.21 Å, the nearest two 94° apart) and 4 Cs at 3.53 to 3.87 Å. The shortest Hg–Hg distance is 3.66 Å and Cs–Hg 3.95 Å.", "Formation energy: −0.627 eV per atom, from bcc Cs (space group Im-3m), bcc Hg (space group Im-3m; revPBE+D3 puts this form 12 meV per atom lower than α-Hg) and orthorhombic S₈ (space group Fddd).", "Magnetism: no moments survive from a start with parallel spins.", "Band gap (revPBE+D3): 1.92 eV, direct, at Γ. The valence bands are as high at a point near k = (0, 0.28, 0), to within 0.01 eV. Here k is in the reciprocal axes of the conventional cell."]}, "run_times": {"this_calculation": ["revPBE+D3 single point, 2 runs (18 atoms): 21 s (24 k-points, spin-polarised) and 21 s (80 k-points) on 4 vCPUs (AMD EPYC).", "revPBE+D3 relaxation (18 atoms, 24 k-points, 5 steps): 20 s on 4 vCPUs (AMD EPYC).", "revPBE+D3 single point with band energies (18 atoms, 24 k-points, bands at 59 k-points): 18 s on 16 vCPUs (AMD EPYC).", "revPBE+D3 single point with band energies (18 atoms, 24 k-points, bands at 19 k-points): 18 s on 4 vCPUs (AMD EPYC).", "s-dftd3, D3 dispersion energies at several volumes (18 atoms): 1 s on 4 vCPUs (AMD EPYC).", "Together these used 10 vCPU-minutes."]}}